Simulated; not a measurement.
{"formula": "PtCrRhO6", "space_group": "P-31c", "property": "relaxed structure and formation energy", "method": {"name": "r²SCAN", "program": "our DFT code", "known_error": "On oxides and halides in our tests, it missed measured formation enthalpies by 0.07 eV per atom and volumes by 1% on average. Its competing phases and elements may have used any of our builds. Put on one zero, their energies agreed within 0.13 meV per atom in nine of ten, but about one magnetic run in fifty ended in another state."}, "notes": ["A learned potential took the relaxation's first steps, and DFT finished it. No distortion of lower symmetry was looked for, except any that an order of spins or orbitals brings, so the crystal may be unstable against one.", "The values with spin–orbit coupling rest on a further run, with no atom moved and the spins started along c. All the others leave it out. In our tests on six compounds, our DFT code and VASP differed by 0.01 eV per atom on average in the coupling's effect on the formation energy.", "The hull is built from a list of measured and predicted phases of these elements, in the same method. Most of those were relaxed by a learned potential and then loosely by DFT, which in a few left the potential's cell as it was.", "In our tests the cohesive energies of 22 transition metals missed by 0.4 eV per atom on average, and a compound carries its elements' errors in proportion.", "The states at the Fermi level are averaged over about 0.1 eV.", "Through its 6 O, Pt shares edges with 3 Cr, and corners with 6 Rh. Through its 6 O, Cr shares edges with 3 Pt, and corners with 6 Rh. Through its 6 O, Rh shares corners with 6 Pt and 6 Cr.", "Our list of phases has no other structure of this formula, so none was compared.", "Without a U, r²SCAN can turn an insulating oxide or halide with moments into a metal.", "The magnetic orders were compared without spin–orbit coupling, which is strong on Rh, and can change which is lowest.", "r²SCAN can give a metal moments that are too large, or that the real one lacks, and can choose the wrong order."], "structure": {"cell": {"a": 4.96, "c": 8.477}, "sites": [["Pt", "2c", "1/3", "2/3", 0.25], ["Cr", "2d", "2/3", "1/3", 0.25], ["Rh", "2b", 0, 0, 0], ["O", "12i", 0.0134, 0.3468, 0.6256]], "relaxed_in": "r²SCAN", "before_relaxation": {"source": "a calculated one from the Alexandria database", "space_group": "P-31c", "cell": {"a": 5.072, "c": 8.56}, "sites": [["Pt", "2c", "1/3", "2/3", 0.25], ["Cr", "2d", "2/3", "1/3", 0.25], ["Rh", "2b", 0, 0, 0], ["O", "12i", 0.0068, 0.3422, 0.6241]]}}, "values": {"formation_energy_eV_per_atom": -1.173, "energy_above_hull_meV_per_atom": 85, "cohesive_energy_eV_per_atom": 4.69, "band_gap_eV": 0.0, "states_at_fermi_level_per_eV_per_atom": 0.53, "unenhanced_sommerfeld_coefficient_mJ_per_K2_per_mol_of_atoms": 1.26, "density_g_per_cm3": 8.2, "volume_Å3_per_atom": 10.04, "magnetic_order": "ferrimagnetic", "kind_of_order_is_decided_in_this_method": true, "net_moment_μB_per_formula_unit": 1.0, "formation_energy_with_spin_orbit_eV_per_atom": -1.184, "band_gap_with_spin_orbit_eV": 0.0, "states_at_fermi_level_with_spin_orbit_per_eV_per_atom": 0.53, "dimensions_of_bonding": 3, "is_polar": false, "nearest_neighbours_Å": {"Cr–O": 1.91, "Pt–O": 1.99, "Rh–O": 2.0}, "neighbours": {"Pt": "6 O at 1.99 Å [PtO₆ octahedron, angles 83 to 95°]", "Cr": "6 O at 1.91 Å [CrO₆ octahedron]", "Rh": "6 O at 2.00 Å [RhO₆ octahedron, angles 86 to 94°]", "O": "1 Cr at 1.91 Å, 1 Pt at 1.99 Å and 1 Rh at 2.00 Å"}, "shortest_distances_of_other_pairs_Å": {"Pt–Cr": 2.86, "Pt–Rh": 3.56, "Cr–Rh": 3.56}, "lowest_mixture_of_other_formulas": [{"formula": "PtCrO4", "space_group": "I4_1md", "share_of_atoms": 0.667, "formation_energy_eV_per_atom": -1.409, "structure_is_from": "OQMD"}, {"formula": "RhO2", "space_group": "P4_2/mnm", "share_of_atoms": 0.333, "formation_energy_eV_per_atom": -0.956, "structure_is_from": "the Materials Project"}], "energy_above_that_mixture_meV_per_atom": 85}, "notes_on_the_results": {"notes": ["The formation energy is relative to fcc Pt, antiferromagnetic bcc Cr, fcc Rh and O₂ molecules."]}, "run_times": {"relaxation_and_ground_state": ["The learned potential PET-OMat, first guess at the structure, which DFT may not use (18 atoms): 14 s on 4 vCPUs (AMD EPYC).", "Our DFT code, r²SCAN single point (18 atoms, 75 k-points, spin-polarised): 1.9 min on 4 vCPUs (AMD EPYC).", "Our DFT code, r²SCAN single point (18 atoms, 196 k-points, spin-polarised, light settings): 65 s on 16 vCPUs (AMD EPYC).", "Our DFT code, r²SCAN relaxation, 7 runs: from 14 s (18 atoms, 320 k-points, 6 steps) to 2.9 min (72 atoms, 64 k-points, spin-polarised, 7 steps) on 16 vCPUs (AMD EPYC), summing to 8.4 min.", "Our DFT code, r²SCAN single point, 8 runs (18 atoms, light settings): from 9 s (196 k-points) to 25 s (196 k-points, spin-polarised) on 4 vCPUs (AMD EPYC), summing to 2.3 min.", "Our DFT code, r²SCAN single point, 20 runs (spin-polarised): from 6 s (18 atoms, 196 k-points, light settings) to 2.6 min (72 atoms, 112 k-points) on 16 vCPUs (AMD EPYC), summing to 8.9 min.", "Our DFT code, r²SCAN single point with band energies, 3 runs (18 atoms, 600 k-points, spin-polarised): from 21 s (bands at 43 k-points) to 30 s (bands at 151 k-points) on 16 vCPUs (AMD EPYC), summing to 72 s.", "Our DFT code, r²SCAN single point with density of states (18 atoms, 144 k-points, 1,152-point k-mesh for the density of states, spin-polarised): 17 s on 16 vCPUs (AMD EPYC).", "Our DFT code, r²SCAN+SOC single point with density of states (18 atoms, 144 k-points, 1,152-point k-mesh for the density of states): 52 s on 16 vCPUs (AMD EPYC).", "Together these used 5.8 vCPU-hours."]}}